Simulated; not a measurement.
{"formula": "BaAl2Si2", "space_group": "P-3m1", "property": "band gap", "method": {"name": "HSE06, without phonons or spin–orbit coupling", "program": "dft", "known_error": "In our tests HSE06 closed several narrow gaps, of up to 0.3 eV, and an optical one of 0.75 eV. A zero can also be false where the real crystal has a lower symmetry."}, "values": {"band_gap_eV": 0.0}, "structure": {"cell": {"a": 4.24, "c": 7.794}, "sites": [["Ba", "1a", 0, 0, 0], ["Al", "2d", "1/3", "2/3", 0.3797], ["Si", "2d", "1/3", "2/3", 0.7115]], "relaxed_in": "r²SCAN", "starting_structure": "a calculated one from the Alexandria database"}, "ground_state": {"method": "r²SCAN", "program": "dft", "energy_above_hull_meV_per_atom": 29, "band_gap_eV": 0.0, "magnetic_order": "none"}, "notes_on_the_results": {"notes": ["The valence and conduction bands overlap, by at least 0.13 eV.", "The remaining notes are on the crystal's structure and ground state.", "The crystal lies 29 meV per atom above another structure of this formula, a measured one (COD 4308097) in space group Pnma."]}, "run_times": {"this_property": ["HSE06 single point with band energies (5 atoms, 196 k-points, bands at 5 k-points): 18 s on 16 vCPUs (Intel Xeon)."]}}